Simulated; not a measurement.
{"formula": "HfNb6Cl18", "space_group": "R-3", "property": "refractive index and optical absorption", "method": {"name": "r²SCAN+rVV10 by independent particles, moved to HSE06's gap, without excitons, local fields, phonons or spin–orbit coupling", "program": "dft", "known_error": "In our tests on 54 crystals with direct gaps over 1.2 eV, it missed the refractive index measured below the gap by 3% on average, while Abbe numbers were about a quarter too high, and absorption near the edge was often only half the measured."}, "notes": ["The onsets share the error of HSE06's gap. We have no test on such crystals, and in our tests on other compounds of early transition metals HSE06 was usually wider than the measured gap, mostly an edge of absorption, by 0.4 to 1.0 eV.", "Coordinates of k are in the reciprocal axes of the conventional cell.", "The remaining notes are on the crystal's structure and ground state.", "The gap of a halide in r²SCAN+rVV10 is typically 25 to 35% too narrow, by our tests."], "caution": "Some of these results are doubtful; see the notes after them.", "values": {"refractive_index_at_long_wavelengths": 2.55, "electronic_permittivity": 6.5, "refractive_index_at_589_nm": 2.04, "refractive_index_at_589_nm_by_polarisation": {"across c": 2.03, "along c": 2.06}, "birefringence_at_long_wavelengths": 0.004, "birefringence_at_589_nm": 0.029, "abbe_number": null, "onset_of_direct_absorption_at_1_per_μm_eV": 1.55, "onset_above_band_gap_eV": 0.07, "onset_of_direct_absorption_at_10_per_μm_eV": 1.56, "direct_absorption_at_589_nm_per_μm": 0.063, "efficiency_of_an_ideal_solar_cell_0.5_μm_thick_by_direct_absorption_percent": 17.4}, "structure": {"cell": {"a": 9.208, "c": 24.986}, "sites": [["Hf", "3a", 0, 0, 0], ["Nb", "18f", 0.0452, 0.1995, 0.5472], ["Cl", "18f", 0.0315, 0.2329, 0.9436], ["Cl", "18f", 0.0478, 0.2459, 0.1679], ["Cl", "18f", 0.053, 0.236, 0.3882]], "relaxed_in": "r²SCAN+rVV10", "starting_structure": "a guess, made by putting other elements into another crystal's structure, and relaxing or resizing it with learned potentials"}, "ground_state": {"method": "r²SCAN+rVV10", "program": "dft", "energy_above_hull_meV_per_atom": 0, "magnetic_order": "none"}, "notes_on_the_results": {"notes": ["Every transition is moved up by 0.35 eV, which makes the least direct gap 1.55 eV, as in HSE06. The band gap in HSE06 is 1.48 eV, and without phonons nothing is absorbed between the two.", "The transition across r²SCAN+rVV10's least direct gap, at a point near k = (0.01, 0.12, 1.46), is weak: its Kane energy 2|p|²/m is 0.59 eV, as a mean over polarisations (0.43 across c and 0.90 along c). That is summed over the 4 transitions within about 0.03 eV of the lowest. The first transition at that point whose mean Kane energy is 1 eV or more lies 1.76 eV higher. But absorption is strong just above that gap, so the transition across the least direct gap doesn't describe the edge.", "Up to 9 eV, the mean ε₂, smoothed by 0.1 eV, has 5 peaks, of which the lowest in energy and the most prominent are 11 at 1.7 eV, 11 at 3.4 eV, 13 at 4.9 eV and 4.8 at 8.1 eV.", "Light of 589 nm lies above the direct gap, so the index there is the real part of a complex one, which we haven't tested and which can change fast with the wavelength. The mean index rises by 1.2403 from 656 to 486 nm, for an Abbe number of 0.8, which doesn't count, since the crystal absorbs at or near those wavelengths.", "Sunlight (AM1.5G) offers 29.6 mA/cm² above the band gap of 1.48 eV, of which a film 500 nm thick on a mirror, with no reflection at its front, absorbs 16.2 by direct transitions. With only the radiative loss of a perfect absorber with that gap, a film's efficiency would be 17.4%."]}, "run_times": {"this_property": ["HSE06 single point with band energies (25 atoms, 3×3×3 k-mesh, bands at 4 k-points): 74 s on 16 vCPUs (Intel Xeon).", "r²SCAN+rVV10 single point with independent-particle optics (25 atoms, 3×3×3 k-mesh, 262 bands, k·p interpolation between the k-points): 2.4 min on 4 vCPUs (Intel Xeon).", "r²SCAN+rVV10 single point with independent-particle optics (25 atoms, 3×3×3 k-mesh, 1 k-point for the optics, 72 empty bands): 39 s on 16 vCPUs (Intel Xeon).", "Together these used 40 vCPU-minutes."]}}